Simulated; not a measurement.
{"material": "amorphous SiO₂/largely crystalline HfO₂ with an oxide layer of 50% Ba and 50% Yb", "family": "dipole layers between amorphous silica and largely crystalline hafnia", "design": {"dopant": "Ba", "codopant": "Yb", "share": 50}, "added_cations_1e14_per_cm2": {"Ba": 3.63, "Yb": 3.63}, "method": "Learned potentials made this structure. NEP89 quenched the two films, and PET-MAD relaxed them, and then, with every mass set to 25 u, melted the middle of the stack at 5000 K, held it at 3200 K for 4.5 ps, cooled it to 1400 K in 9 ps and then to 100 K, and relaxed it. r²SCAN in VASP at 420 eV (PAW, Γ point, dipole correction) then relaxed it for up to 12 steps, towards 0.12 eV/Å. Atoms tagged 0 stayed where the potentials put them, and those tagged 2 moved as one body. A threshold shift is the vacuum step of a blank, which is the same stack with a layer of HfO₂, less this stack's. The learned potential is poor for open 4f shells, so it melted Lu in place of Yb, and only the DFT relaxation tells the two apart. There Yb is trivalent, with its 4f electrons held in the core, so their levels are left out of the gap. Our DFT code has no PAW file of Eu, Gd or Yb with 4f in the core, so VASP calculated these cells. The undoped ones are our DFT code's.", "check_against_measurements": "This method missed its check: for six elements, differences between mean shifts were 0.32 V off, where 0.25 was allowed and predicting no change gives 0.44. That supports a large change's direction, and not its size. The other quantities are unchecked. No measured shift was compared for Ba. No measured shift was compared for Yb.", "limits": "There is no silicon channel, gate metal or fixed charge, and the layer was put at the interface by hand. The potentials have no explicit long-range electrostatics. PET-MAD's energies favour large dipoles more than r²SCAN's do, so it probably exaggerates differences between layers. The slab's free faces can set its gap. The melt's height is fixed by an assumed volume for each oxide, which the added thickness mostly repeats.", "note": "This is one small glass. Its step scatters from glass to glass by 0.6 to 1.2 V, depending on the layer, so only the mean of many is a prediction. A state's shares are of its weight inside VASP's PAW spheres, and another division would give other shares.", "zero_of_the_shifts": "The blank only adds HfO₂ to HfO₂, which should shift nothing, yet its vacuum step lies 0.26 ± 0.05 V from that of the stack with no layer, for an unknown cause. So the zero of these shifts is unsure by about that much, and those from the blank were mostly more negative than the measured ones.", "threshold_shift_of_all_cells_V": {"mean": -0.922, "standard_error": 0.08, "cells": 127, "mean_from_the_stack_with_no_layer": -0.654}, "r2SCAN": {"vacuum_step_hafnia_less_silica_eV": -1.342, "slab_gap_eV": 3.526, "highest_filled_state_shares": {"O": 0.94, "Si": 0.01, "Hf": 0.0, "Ba": 0.0, "Yb": 0.04}, "lowest_empty_state_shares": {"O": 0.14, "Si": 0.0, "Hf": 0.84, "Ba": 0.0, "Yb": 0.03}, "threshold_shift_V": 0.171, "largest_force_left_eV_per_angstrom": 0.343, "dopants": {"Ba": {"effective_coordination_number": 5.73, "oxygen_bond_angstrom": 2.688, "share_of_its_oxygens_on_Si": 0.73, "share_of_its_oxygens_on_Hf": 0.36}, "Yb": {"effective_coordination_number": 5.42, "oxygen_bond_angstrom": 2.221, "share_of_its_oxygens_on_Si": 0.42, "share_of_its_oxygens_on_Hf": 0.67}}, "Si_O_Si_bridges": 40, "oxygens_on_one_Si": 16, "O_O_bonds": 0}, "structure_from_the_learned_potentials": {"cell_angstrom": [10.5, 10.5, 29.0], "elements": "O O O O O Si Si O O O O O O O Si O O Si O O O Si Si Si Si O O Si O O O Si O Si O O O O O O O Si O O O Si O Si O O Si Si O O Si O Si O O Si Si O O O Si O Si O O Si O Si Hf Hf Hf Hf Hf O O O O Hf O O Hf O Hf Hf Hf O O O O Hf O Hf O O O O O O O O O O O O O O O Hf Hf O Hf O Hf O O O Hf O Hf O O O O Hf O Hf O Hf Hf Hf O O O O O O O O O Hf O O Ba Yb Ba O Yb Yb O Ba O O O O Yb O O Ba", "tags": "111011110011111000011110100010110000011011011000010000010010110001100001212121212122212122111222111222212211211212212212111122111111212212212211111111111111111111", "positions_angstrom": [[4.863, 8.539, 11.85], [2.764, 8.53, 13.355], [2.262, 4.78, 10.103], [6.349, 4.383, 5.785], [6.807, 8.91, 9.285], [9.216, 7.712, 11.442], [2.957, 4.852, 11.61], [1.978, 4.259, 12.73], [3.03, 7.819, 6.138], [0.044, 4.913, 8.516], [1.336, 1.958, 11.214], [7.392, 4.64, 14.349], [9.661, 8.442, 10.044], [6.795, 4.723, 11.377], [3.98, 2.433, 16.847], [4.617, 9.996, 6.306], [5.6, 1.878, 5.792], [1.66, 4.864, 8.572], [2.139, 3.711, 7.54], [7.952, 8.362, 12.18], [2.411, 7.953, 10.659], [7.137, 3.017, 14.381], [2.476, 8.998, 9.434], [7.954, 4.515, 6.05], [3.392, 7.94, 11.98], [3.749, 8.804, 8.486], [10.024, 2.492, 7.471], [2.183, 3.877, 5.919], [6.014, 2.495, 10.29], [4.959, 3.397, 7.865], [4.588, 3.847, 17.53], [5.841, 3.425, 11.619], [3.728, 3.622, 5.489], [8.817, 10.15, 6.186], [9.662, 0.844, 5.454], [1.021, 2.878, 5.324], [1.15, 9.013, 8.484], [3.604, 2.436, 15.295], [6.751, 6.176, 9.208], [2.187, 6.271, 7.977], [10.357, 7.374, 12.542], [2.811, 1.309, 10.884], [5.723, 0.973, 8.264], [8.797, 6.185, 10.931], [2.592, 10.38, 10.218], [6.803, 7.678, 8.336], [1.872, 5.429, 5.51], [10.202, 9.527, 8.968], [5.679, 7.827, 7.168], [3.554, 1.293, 12.3], [5.149, 3.364, 6.237], [10.038, 2.383, 5.843], [9.385, 9.998, 7.687], [8.171, 4.303, 7.665], [5.798, 0.552, 6.682], [3.573, 2.09, 9.657], [9.48, 3.697, 8.413], [8.848, 3.365, 5.303], [10.21, 0.448, 9.793], [4.233, 8.568, 6.972], [7.739, 5.266, 10.12], [8.683, 3.895, 9.857], [7.244, 10.468, 6.302], [8.555, 5.945, 5.533], [9.135, 7.288, 6.252], [9.271, 2.085, 11.788], [5.027, 2.252, 9.001], [8.223, 7.359, 7.611], [0.26, 7.228, 6.43], [1.817, 6.752, 6.466], [8.934, 8.699, 5.451], [10.382, 1.091, 11.29], [0.951, 1.197, 23.26], [4.886, 4.495, 19.506], [3.546, 2.947, 22.176], [7.595, 7.58, 18.553], [8.794, 6.447, 22.152], [6.432, 3.245, 19.426], [2.429, 4.696, 21.88], [2.685, 1.82, 17.62], [7.674, 4.698, 21.868], [6.772, 2.208, 17.669], [4.916, 2.951, 23.649], [7.358, 9.941, 23.686], [6.21, 1.195, 23.272], [9.064, 9.849, 20.056], [3.546, 6.449, 22.173], [0.045, 4.049, 16.68], [8.792, 9.947, 22.151], [2.103, 2.945, 23.697], [8.848, 2.837, 20.081], [6.055, 8.697, 18.873], [1.373, 0.491, 14.716], [6.211, 4.697, 23.269], [10.161, 2.947, 23.627], [0.955, 4.694, 23.262], [8.381, 1.996, 14.617], [4.333, 3.956, 11.675], [3.433, 7.999, 17.672], [4.956, 1.203, 21.69], [4.956, 8.197, 21.689], [7.36, 6.447, 23.683], [2.101, 6.447, 23.689], [10.23, 1.904, 17.196], [7.675, 8.196, 21.865], [10.203, 1.2, 21.671], [0.902, 2.5, 19.647], [4.503, 6.178, 15.672], [10.204, 8.201, 21.672], [7.692, 7.082, 16.592], [1.23, 6.892, 19.608], [6.212, 8.194, 23.267], [9.743, 7.588, 16.112], [7.359, 2.948, 23.685], [0.955, 8.198, 23.26], [3.881, 6.274, 19.973], [3.544, 9.95, 22.172], [4.915, 9.95, 23.644], [9.691, 9.416, 15.259], [2.1, 9.948, 23.693], [0.196, 8.53, 19.666], [8.578, 6.504, 19.992], [9.729, 1.185, 19.252], [6.432, 5.798, 18.644], [10.162, 6.448, 23.627], [4.915, 6.449, 23.649], [0.424, 2.979, 14.92], [4.272, 8.25, 19.457], [3.478, 9.983, 20.028], [2.772, 6.513, 16.544], [1.835, 4.875, 17.3], [8.192, 4.547, 19.3], [8.792, 2.948, 22.152], [2.435, 1.305, 19.481], [2.428, 1.199, 21.877], [10.203, 4.695, 21.674], [0.962, 10.35, 19.156], [2.43, 8.201, 21.879], [4.954, 4.702, 21.689], [3.463, 3.136, 20.029], [10.159, 9.953, 23.626], [7.674, 1.196, 21.874], [9.596, 8.137, 18.012], [10.059, 1.109, 15.376], [7.967, 3.925, 17.368], [0.104, 10.382, 12.318], [3.55, 9.966, 15.564], [1.264, 4.769, 19.733], [9.848, 4.406, 12.774], [6.336, 2.654, 12.964], [0.728, 8.983, 13.615], [6.369, 5.18, 16.306], [9.95, 5.626, 15.669], [6.184, 6.787, 13.056], [10.041, 4.728, 18.552], [5.057, 1.234, 17.26], [3.545, 6.29, 12.107], [8.067, 0.89, 18.078], [2.259, 2.334, 13.715], [6.243, 2.921, 15.73], [1.323, 7.641, 15.746], [6.703, 10.335, 11.18]]}, "structure_after_r2SCAN": {"cell_angstrom": [10.5, 10.5, 29.0], "elements": "O O O O O Si Si O O O O O O O Si O O Si O O O Si Si Si Si O O Si O O O Si O Si O O O O O O O Si O O O Si O Si O O Si Si O O Si O Si O O Si Si O O O Si O Si O O Si O Si Hf Hf Hf Hf Hf O O O O Hf O O Hf O Hf Hf Hf O O O O Hf O Hf O O O O O O O O O O O O O O O Hf Hf O Hf O Hf O O O Hf O Hf O O O O Hf O Hf O Hf Hf Hf O O O O O O O O O Hf O O Ba Yb Ba O Yb Yb O Ba O O O O Yb O O Ba", "tags": "111011110011111000011110100010110000011011011000010000010010110001100001212121212122212122111222111222212211211212212212111122111111212212212211111111111111111111", "positions_angstrom": [[4.998, 8.435, 11.618], [2.985, 8.366, 13.227], [2.263, 4.715, 10.092], [6.349, 4.383, 5.785], [6.865, 8.931, 9.249], [9.193, 7.744, 11.415], [3.031, 4.767, 11.565], [2.081, 4.256, 12.74], [3.03, 7.819, 6.138], [0.044, 4.913, 8.516], [1.366, 1.884, 11.252], [7.651, 4.466, 14.083], [9.688, 8.383, 10.002], [6.701, 4.692, 11.298], [4.311, 2.236, 16.498], [4.617, 9.996, 6.306], [5.6, 1.878, 5.792], [1.66, 4.864, 8.572], [2.139, 3.711, 7.54], [8.011, 8.485, 12.185], [2.456, 7.83, 10.601], [7.244, 2.884, 14.178], [2.465, 8.928, 9.42], [7.954, 4.515, 6.05], [3.558, 7.804, 11.825], [3.749, 8.804, 8.486], [10.024, 2.492, 7.471], [2.183, 3.877, 5.919], [6.023, 2.459, 10.204], [4.959, 3.397, 7.865], [4.625, 3.705, 17.229], [5.85, 3.34, 11.547], [3.728, 3.622, 5.489], [8.817, 10.15, 6.186], [9.662, 0.844, 5.454], [1.021, 2.878, 5.324], [1.15, 9.013, 8.484], [3.786, 2.259, 14.991], [6.714, 6.176, 9.169], [2.187, 6.271, 7.977], [10.38, 7.37, 12.466], [2.82, 1.215, 10.823], [5.723, 0.973, 8.264], [8.643, 6.235, 10.982], [2.491, 10.272, 10.267], [6.803, 7.678, 8.336], [1.872, 5.429, 5.51], [10.202, 9.527, 8.968], [5.679, 7.827, 7.168], [3.655, 1.155, 12.174], [5.149, 3.364, 6.237], [10.038, 2.383, 5.843], [9.385, 9.998, 7.687], [8.171, 4.303, 7.665], [5.798, 0.552, 6.682], [3.531, 1.98, 9.565], [9.48, 3.697, 8.413], [8.848, 3.365, 5.303], [10.208, 0.376, 9.897], [4.233, 8.568, 6.972], [7.685, 5.269, 10.099], [8.688, 3.937, 9.86], [7.244, 10.468, 6.302], [8.555, 5.945, 5.533], [9.135, 7.288, 6.252], [9.248, 2.144, 11.734], [4.995, 2.231, 8.966], [8.223, 7.359, 7.611], [0.26, 7.228, 6.43], [1.817, 6.752, 6.466], [8.934, 8.699, 5.451], [10.355, 1.097, 11.361], [1.237, 0.785, 22.841], [5.198, 4.093, 19.118], [3.831, 2.535, 21.756], [7.85, 7.283, 18.241], [9.08, 6.035, 21.733], [6.752, 2.884, 18.781], [2.715, 4.284, 21.46], [3.117, 1.412, 17.295], [7.96, 4.286, 21.448], [7.258, 1.87, 17.057], [5.202, 2.539, 23.229], [7.644, 9.529, 23.266], [6.496, 0.784, 22.852], [9.321, 9.429, 19.64], [3.832, 6.037, 21.753], [0.107, 3.776, 16.319], [9.078, 9.535, 21.732], [2.389, 2.533, 23.277], [9.097, 2.436, 19.662], [6.22, 8.28, 18.488], [1.603, 0.287, 14.597], [6.497, 4.285, 22.849], [10.446, 2.535, 23.208], [1.241, 4.282, 22.843], [8.254, 1.692, 14.743], [4.313, 3.759, 11.621], [3.584, 7.627, 17.284], [5.242, 0.791, 21.27], [5.242, 7.785, 21.269], [7.645, 6.035, 23.264], [2.387, 6.035, 23.27], [10.488, 1.64, 16.861], [7.961, 7.784, 21.445], [10.489, 0.788, 21.251], [1.204, 2.124, 19.255], [4.7, 5.974, 15.279], [10.489, 7.789, 21.253], [7.86, 6.875, 16.255], [1.537, 6.541, 19.205], [6.498, 7.782, 22.848], [9.886, 7.325, 15.721], [7.645, 2.536, 23.266], [1.241, 7.786, 22.84], [4.13, 5.838, 19.572], [3.83, 9.538, 21.752], [5.201, 9.538, 23.224], [9.879, 9.216, 15.023], [2.386, 9.536, 23.273], [0.474, 8.152, 19.249], [8.851, 6.131, 19.61], [10.02, 0.813, 18.839], [6.736, 5.464, 18.285], [10.448, 6.036, 23.207], [5.201, 6.037, 23.229], [0.405, 2.718, 14.535], [4.444, 7.817, 19.054], [3.718, 9.569, 19.628], [2.903, 6.22, 16.072], [1.977, 4.6, 16.83], [8.503, 4.181, 18.904], [9.078, 2.536, 21.733], [2.711, 0.911, 19.117], [2.713, 0.787, 21.458], [10.489, 4.283, 21.255], [1.222, 9.977, 18.734], [2.716, 7.789, 21.459], [5.239, 4.29, 21.27], [3.787, 2.717, 19.649], [10.445, 9.541, 23.206], [7.96, 0.784, 21.454], [9.859, 7.72, 17.639], [10.202, 0.816, 15.044], [8.397, 3.66, 16.914], [0.008, 10.531, 12.563], [3.754, 9.787, 15.465], [1.667, 4.395, 19.244], [10.002, 4.459, 12.591], [6.419, 2.497, 12.804], [0.969, 8.888, 13.463], [6.514, 5.054, 16.035], [10.115, 5.387, 15.298], [6.33, 6.759, 12.967], [10.354, 4.375, 18.255], [5.467, 1.058, 16.786], [3.75, 6.167, 11.932], [8.403, 0.456, 17.639], [2.341, 2.2, 13.568], [6.241, 2.995, 15.468], [1.453, 7.41, 15.361], [6.669, 10.361, 11.129]]}, "run_times": ["melt and quench of 2 cells with the learned potential PET-MAD, 64 runs (162 atoms): 2,030 to 5,521 s each on 4 vCPUs (AMD EPYC, Intel Xeon).", "r²SCAN relaxation in VASP, 128 runs (162 atoms): 865 to 6,816 s each on 16 vCPUs (AMD EPYC, Intel Xeon).", "HSE06 single point in VASP, 4 runs (162 atoms): 1,138 to 2,024 s each on 16 vCPUs (AMD EPYC, Intel Xeon)."]}